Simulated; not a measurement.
{"formula": "BaNiO2", "space_group": "Cmcm", "property": "doping limits", "method": {"name": "r²SCAN supercells of the charged native defects, at one k-point, corrected for their size, and set against HSE06's band edges", "program": "VASP 6.6.1, with our DFT code for the band edges and the permittivity, and pydefect 0.10.1 for the correction", "known_error": "Where two crystals' limits differed by 0.75 eV or more, the one with the lower value had reached the higher measured carrier density in 26 of 26 p-type pairs, mostly against three oxides, and 36 of 47 n-type ones, and in wide gaps the limits can be too hopeful by 0.7 eV or more."}, "notes": ["A limit is the Fermi level at which the first of these native defects costs nothing, and says nothing of whether a dopant dissolves or is shallow."], "values": {"host_band_gap_eV": 2.68, "p_type_limit_above_valence_band_eV": -2.09, "n_type_limit_below_conduction_band_eV": 0.75, "growth_for_these_limits": "the best for each doping", "are_only_lower_bounds": true}, "structure": {"cell": {"a": 5.707, "b": 9.254, "c": 4.75}, "sites": [["Ba", "4c", 0, 0.3449, 0.25], ["Ni", "4a", 0, 0, 0], ["O", "8g", 0.2192, 0.0795, 0.25]], "relaxed_in": "r²SCAN", "starting_structure": "a calculated one from the Materials Project"}, "ground_state": {"method": "r²SCAN", "program": "our DFT code", "energy_above_hull_meV_per_atom": 0, "magnetic_order": "none"}, "notes_on_the_results": {"notes": ["The limits are from vacancies of Ba, Ni and O; interstitial Ba, Ni and O; the antisites O on Ba, O on Ni, Ba on O and Ni on O. Net charges are in brackets, with any spin. With its electrons paired, each is taken at its usual charges, or, if it has none, at growing charges of both signs, up to one that is too great for it, and beyond 4 only as far as its ions' full charges lead. Unpaired electrons are tried where one of those states has a level for them. A listed state needn't be the defect's stable one anywhere in the gap, and at a high charge may include carriers that the host traps beside it. High spins are tried on an added Ni atom, but seldom on those around a defect. The supercell has 48 atoms, and its images lie 9.5 Å apart. There, at one mean-value k-point, away from Γ, VASP relaxed 67 defect structures with PBEsol, and then, with r²SCAN, each defect's best at each charge that it held. A relaxation stops, often at its first step in the second functional, once it is predicted to gain under 4 meV more in the first or 8 meV in the second, and that gain is counted. One that runs out of steps may have up to 50 meV left. The size correction (after Kumagai and Oba) uses a static permittivity of 11 to 74 by axis.", "Aligned by the mean electrostatic potential, HSE06's valence-band top lies 1.36 eV below r²SCAN's, and its conduction-band bottom 0.50 eV above r²SCAN's, whose gap is 0.82 eV with the supercell's settings. In compounds of Ni, HSE06's gap may err either way, and the limits with it, which we haven't checked. The chemical potentials are bounded by the crystal's competing phases, calculated in our DFT code with r²SCAN at 0 K, and by O₂ at 1000 K and 1 bar, with free energies from CODATA and the NIST-JANAF tables. Any lower form of its own formula is ignored.", "p-type limit: −2.09 eV, counted from the valence-band top into the gap, and so inside the band. Only with the Fermi level there would interstitial Ni (+, spin 1/2) and interstitial Ba (2+) cost nothing. This is in the growth that favours p-type doping most, with chemical potentials, counted from the elements at 0 K, of −4.37 eV for Ba, −0.80 eV for Ni and −1.54 eV for O, in equilibrium with solid BaNiO₃ from the Materials Project.", "In that growth, with the Fermi level at the valence-band top, the formation energies, in the order in which the donors would pin it, are 2.09 eV for interstitial Ni (+, spin 1/2), 4.17 eV for interstitial Ba (2+), 6.29 eV for Ba on O (2+, spin 1), 5.69 eV for interstitial Ba (+, spin 1/2) and 7.91 eV for Ba on O (+, spin 1/2). Interstitial Ni (+, spin 1/2) has 2 O at 1.90 to 1.96 Å.", "n-type limit: 0.75 eV, counted from the conduction-band bottom into the gap. With the Fermi level there, the Ni vacancy (2−) and interstitial O (3−, spin 3/2) cost nothing. This is in the growth that favours n-type doping most, with chemical potentials, counted from the elements at 0 K, of −3.24 eV for Ba, 0.00 eV for Ni and −2.50 eV for O, in equilibrium with elemental Ni.", "In that growth, with the Fermi level at the conduction-band bottom, the formation energies, in the order in which the acceptors would pin it, are −1.51 eV for the Ni vacancy (2−), −2.26 eV for interstitial O (3−, spin 3/2), −1.48 eV for interstitial O (2−, spin 1), −1.90 eV for O on Ni (3−, spin 1/2), −2.32 eV for O on Ni (4−), −1.15 eV for the Ba vacancy (2−), −1.44 eV for O on Ba (4−), −0.19 eV for O on Ni (2−), −0.01 eV for interstitial O (−, spin 1/2), 0.25 eV for Ni on O (4−, spin 2), 0.77 eV for Ni on O (3−, spin 5/2), 2.76 eV for Ni on O (2−), 2.52 eV for Ni on O (−, spin 5/2) and 6.68 eV for Ba on O (−, spin 3/2). Where a defect costs more at a greater charge, by these energies it never takes that charge with the Fermi level in the gap. Around the Ni vacancy (2−), its 4 nearest O (at first 1.88 Å away) move about 0.3 Å outwards.", "The O vacancy (2+), the O vacancy (+), interstitial Ni (2+), O on Ba (2+), O on Ba (+), O on Ni (2+), O on Ni (+), Ba on O (4+), Ba on O (3+), Ni on O (2+), Ni on O (+), O on Ba (2−) and O on Ba (3−) are left out, since each doesn't hold that charge here, and takes electrons from the valence band or from distant atoms. Ba on O (2−) is left out, since it doesn't hold that charge here, and gives electrons to the conduction band or to distant atoms. Whether a defect holds a charge was tested only in PBEsol or r²SCAN, so a state that is left out might be held with the Fermi level between r²SCAN's band edge and HSE06's. The p-type limit lies beyond r²SCAN's own band edge, so such a state could pin the Fermi level sooner. Ni on Ba wasn't calculated, being neutral at the ions' usual charges. But such an added ion may take another charge, so a limit may be too hopeful. Far inside a band, a charge state that wasn't calculated can form first. So may one that the defect doesn't hold at the band's edge. Such a limit can therefore be too hopeful, by up to about 1 eV.", "A separate study of the O vacancy found a state at a charge of +1 that isn't counted here. In the same growth it would put the p-type limit at −1.14 eV, so the one that is given may be too hopeful.", "The remaining notes are on the crystal's structure and ground state.", "At its size, the gap in r²SCAN is typically 20 to 40% too narrow, by our tests, and can be under half the real one."]}, "run_times": {"this_property": ["Our DFT code, r²SCAN single point (8 atoms, 72 k-points): 6 s on 4 vCPUs (AMD EPYC).", "Our DFT code, HSE06 single point with band energies (8 atoms, 126 k-points, bands at 5 k-points): 72 s on 16 vCPUs (AMD EPYC).", "Our DFT code, r²SCAN single point with band energies (8 atoms, 180 k-points, bands at 4 k-points): 7 s on 4 vCPUs (AMD EPYC).", "Our DFT code, r²SCAN DFPT Γ-point phonons, permittivity and Born charges with their ground state (8 atoms, 216 k-points, further k-points of its own for the field's response): 41 s on 16 vCPUs (AMD EPYC).", "Our DFT code, r²SCAN DFPT Γ-point phonons with their ground state (8 atoms, 756 k-points): 35 s on 16 vCPUs (AMD EPYC).", "pydefect, finite-size charge corrections, 93 runs: 2 to 4 s each on 4 vCPUs, summing to 4.0 min.", "Its runs, timed or not, include those on the perfect crystal, and any on an element, but not those behind its hull of competing phases."]}}